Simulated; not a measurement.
{"formula": "NaF", "space_group": "Fm-3m", "property": "relaxed structure and ground state", "method": {"name": "B3LYP", "program": "dft", "in_general": "The crystal is relaxed with density functional theory in a plane-wave PAW code, using B3LYP, a hybrid functional that was fitted to molecules, with a fifth of exact exchange, with spin. DFT starts from a learned potential's guess (PET-MAD or PET-OMat) where that lies near the starting structure, and from the starting structure too where the guess goes far. A few collinear magnetic orders are tried wherever a moment survives, and the relaxation keeps the starting symmetry unless such an order lowers it. All this is at 0 K, for perfectly ordered crystals, without zero-point energy, spin–orbit coupling, a Hubbard U or long-range dispersion forces. Here r²SCAN relaxes each crystal first and searches its magnetic orders. B3LYP then relaxes it again on a coarser k-mesh, and its energy is corrected to the usual mesh by the change that r²SCAN shows between the two. In HSE06, where we tested it, that leaves an error of about 2 meV per atom in an insulator, and up to 20 in a metal. Where both functionals give a crystal no moments and a gap of over 0.15 eV, and r²SCAN shows that the coarser mesh displaces its structure, that is corrected in the same way."}, "structure": {"cell": {"a": 4.645}, "sites": [["Na", "4a", 0, 0, 0], ["F", "4b", 0.5, 0.5, 0.5]], "relaxed_in": "B3LYP", "starting_structure": "a measured one from the Crystallography Open Database", "before_relaxation": {"space_group": "Fm-3m", "cell": {"a": 4.634}, "sites": [["Na", "4a", 0, 0, 0], ["F", "4b", 0.5, 0.5, 0.5]]}}, "values": {"volume_Å3_per_atom": 12.52, "density_g_per_cm3": 2.78, "formation_energy_eV_per_atom": -2.973, "band_gap_eV": 8.65, "least_direct_gap_eV": 8.65, "magnetic_order": "none"}, "measured": ["Measured at 303 K: a = 4.634 Å (Deshpande, Acta Crystallographica, 1961; COD 9007457). The relaxed volume is 0.7% larger."], "notes_on_the_results": {"notes": ["Relaxed NaF: space group Fm-3m, 2 atoms in the primitive cell, 12.52 Å³ per atom, 2.78 g/cm³", "Neighbours: Na has 6 F at 2.32 Å [NaF₆ octahedron]. F has 6 Na at 2.32 Å. The shortest Na–Na distance is 3.28 Å.", "Formation energy: −2.973 eV per atom, from bcc Na (space group Im-3m) and F₂ molecules.", "Magnetism: no moments.", "r²SCAN had relaxed the crystal to 12.12 Å³ per atom.", "Band gap (B3LYP): 8.65 eV, direct, at Γ. On this structure r²SCAN's gap is 7.10 eV, and direct."]}, "run_times": {"this_calculation": ["r²SCAN single point, 4 runs (2 atoms): from 1 s (12×12×12 k-mesh) to 2 s (11×11×11 k-mesh) on 4 vCPUs (Intel Xeon), summing to 6 s.", "r²SCAN relaxation (2 atoms, 7×7×7 k-mesh, 4 steps): 2 s on 4 vCPUs (Intel Xeon).", "B3LYP relaxation (2 atoms, 5×5×5 k-mesh, 4 steps): 4 s on 16 vCPUs (Intel Xeon).", "r²SCAN single point with band energies, 2 runs (2 atoms, 7×7×7 k-mesh): 1 s (bands at 83 k-points) and 1 s (bands at 2 k-points) on 4 vCPUs (Intel Xeon).", "B3LYP single point (2 atoms, 6×6×6 k-mesh): 3 s on 16 vCPUs (Intel Xeon).", "Together these used 2.5 vCPU-minutes."]}}